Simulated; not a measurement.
{"formula": "Sr2Cu4SbAs3", "space_group": "P-4m2", "property": "optical response and colour of a metal", "method": {"name": "r²SCAN", "program": "dft", "known_error": "In our tests on 21 metals, its reflectance near 633 nm missed the measured one by 4 percentage points in the median, but by 19 to 28 in copper, TiN and AuAl₂, and in an earlier test by 38 in VN."}, "notes": ["The spectrum is that of independent particles, without local fields or spin–orbit coupling. The free electrons' damping isn't calculated, but taken as 0.1 eV. The transitions between bands are smeared by 0.1 eV, and their lifetimes, which would smooth peaks and dips, are left out.", "A reflectance is a flat surface's at normal incidence, and the colour is that of its mirror reflection in daylight. They and ε are means over polarisations. The film is free-standing and has that mean ε, and the sunlight is AM1.5G. The sphere is far smaller than the wavelength, and a value for a range is a mean over photon energy. The dip is the lowest clear local minimum from 390 to 750 nm, and its place is only rough.", "r²SCAN puts the filled d bands of Cu too high, so any transitions from them begin too low, in a true metal by some tenths of an eV.", "The lowest plasmon is taken as the first energy at which ε₁ rises through zero with an ε₂ under 2, or under 5 if that zero is sharp. The strongest peak of energy loss can lie far higher. Over 8 eV ε₁ often grazes zero, so the plasmon can be many eV wide, and another zero could have counted. Its energy hasn't been tested against measurement."], "values": {"unscreened_plasma_energy_of_free_electrons_eV": 4.51, "least_unscreened_plasma_energy_over_polarisations_eV": 1.9, "polarisation_of_plasmon_and_onset": "across c", "lowest_plasmon_eV": 14.17, "interband_onset_eV": null, "reflectance_percent": {"450 nm": 42, "550 nm": 34, "633 nm": 29, "650 nm": 31}, "permittivity_at_633_nm": {"ε1": 5.9, "ε2": 4.1}, "dip_in_reflectance": {"wavelength_nm": 620, "reflectance_percent": 28}, "interband_ε2": {"0.5 eV": 32, "0.75 eV": 21, "1 eV": 13, "1.25 eV": 6.7, "1.5 eV": 4.3, "2 eV": 4.0, "3 eV": 15, "5 eV": 7.8}, "colour_CIELAB": {"L*": 64, "a*": -3, "b*": -10, "C*": 11}, "sunlight_absorbed_by_an_opaque_piece_percent": 50, "daylight_through_a_10_nm_film_percent": 46, "width_of_hyperbolic_range_eV": 0.67, "absorption_of_a_small_sphere_in_water_um2_per_um3": {"400 to 700 nm": 14, "700 to 1350 nm": 9.1}, "mean_interband_ε2_from_800_to_2500_nm": 14}, "structure": {"cell": {"a": 4.344, "c": 10.347}, "sites": [["Sr", "2g", 0, 0.5, 0.2331], ["Cu", "1a", 0, 0, 0], ["Cu", "1b", 0.5, 0.5, 0], ["Cu", "2g", 0, 0.5, 0.6402], ["Sb", "1c", 0.5, 0.5, 0.5], ["As", "1d", 0, 0, 0.5], ["As", "2g", 0, 0.5, 0.873]], "relaxed_in": "r²SCAN", "starting_structure": "a calculated one from the Alexandria database"}, "ground_state": {"method": "r²SCAN", "program": "dft", "energy_above_hull_meV_per_atom": 17, "magnetic_order": "none"}, "notes_on_the_results": {"notes": ["The free electrons' plasma energy is 4.51 eV (5.4 across c and 1.9 along c). The plasmon is given for light polarised across c, where the crystal conducts best. That polarisation's ε₁ first rises through zero at 1.91 eV, but with an ε₂ of 4.3 that is too damped to count as a plasmon. With such a loss a zero counts only if its width is under a fifth of its energy, and this one's width is 0.44 eV. The lowest zero that is sharp, or has little loss, is the plasmon at 14.17 eV.", "Up to 8 eV, the mean ε₂ of the transitions between bands has a local peak of 15 at 3.1 eV. For light polarised across c, the ε₂ of the transitions between bands is already over 1 at 0.3 eV, the lowest energy that is looked at, so no onset is given. A clear window, in which it stays under 1 just above the plasmon, is looked for only where the plasmon lies under 5 eV.", "At 633 nm, by axis, ε is 1.0 + 4.4i across c and 16 + 3.4i along c. Depending on the polarisation, it reflects 25% across c and 36% along c, a contrast of 12 points by the unrounded values.", "Between 0.5 and 5 eV, a small sphere of it in water absorbs with its most prominent peak at 1.76 eV, where its cross-section for each volume is 28 μm² per μm³ and ε is −3.1 + 4.5i for the polarisation that absorbs most. By 5 eV that cross-section has risen further, to 62. The sphere's plasmon needs ε₁ near −3.5 and a small ε₂.", "From 1.01 eV to 1.68 eV the crystal is hyperbolic: ε₁ is negative for one polarisation and positive for another, and in both larger in size than ε₂. The loss matters least at 1.24 eV, where ε is −19 + 10i across c and 7.7 + 3.1i along c. Its lower end is set by the positive ε₁, and just beyond it ε is 4.1 + 4.2i along c. Its upper end is set by the negative ε₁, and just beyond it ε is −4.7 + 4.7i across c."]}, "run_times": {"this_property": ["r²SCAN single point with independent-particle optics (10 atoms, 294 k-points, 147-point k-mesh for the optics, 147 bands, k·p interpolation between the k-points): 2.0 min on 4 vCPUs (AMD EPYC)."]}}